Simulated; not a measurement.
{"formula": "CsNiRhBr6", "space_group": "P312", "property": "electric field gradients and quadrupole couplings", "method": {"name": "r²SCAN+U+rVV10 (U = 2.4 eV on Ni)", "program": "our DFT code", "known_error": "In our tests on 74 crystals, none a known magnet or with a U, 83 quadrupole couplings lay typically 10% from the measured ones, but small ones can be far off, and in four salts with nearly degenerate d orbitals Fe's Mössbauer splittings were mostly 1.6 to 3 times too large."}, "notes": ["The gradients are for atoms at rest. Vzz is the tensor's principal value of largest size. A coupling is the size of eQVzz/h, for the isotope's tabulated quadrupole moment Q (Stone, IAEA, INDC(NDS)-0833, 2021).", "The gradient at Ni is less sure than the known error says. In our repeats of gradients over 0.3 × 10²¹ V/m² that passed our other checks, our DFT code's and VASP's sizes differed by over a quarter at 17 of 48 sites of Ni and 12 of 44 of Ir, against 4% of all others.", "The gradients are those of the magnetic state, whose order, uneven filling of the orbitals or slight distortion can give a site a gradient or an asymmetry that the structure's symmetry forbids. Where it makes a site's atoms differ, the largest is given. An NQR line leaves out the hyperfine field of that order, which would split it.", "The remaining notes are on the crystal's structure and ground state.", "In our tests on five chlorides and bromides, the gap in r²SCAN with a U was up to 1.5 eV too narrow.", "r²SCAN+U+rVV10 can choose the wrong magnetic order, or give one to a crystal that really has none."], "caution": "Some of these results are doubtful; see the notes after them.", "values": {"sites": {"Cs": {"Vzz_1e21_V_per_m2": -8.36, "asymmetry": 0.0, "isotope": "133Cs", "quadrupole_coupling_size_MHz": 0.693, "highest_NQR_line_MHz": 0.149}, "Ni": {"Vzz_1e21_V_per_m2": 0.5, "asymmetry": 0.0, "isotope": "61Ni", "quadrupole_coupling_size_MHz": 1.95, "highest_NQR_line_MHz": 0.977}, "Rh": {"Vzz_1e21_V_per_m2": 1.12, "asymmetry": 0.0}, "Br": {"Vzz_1e21_V_per_m2": 32.7, "asymmetry": 0.92, "Vzz_axis": "towards a neighbouring Rh", "isotope": "79Br", "quadrupole_coupling_size_MHz": 244, "highest_NQR_line_MHz": 138}}}, "structure": {"cell": {"a": 6.469, "c": 8.212}, "sites": [["Cs", "1a", 0, 0, 0], ["Ni", "1d", "1/3", "2/3", 0.5], ["Rh", "1f", "2/3", "1/3", 0.5], ["Br", "6l", 0.3628, 0.0069, 0.3268]], "relaxed_in": "r²SCAN+U+rVV10 (U = 2.4 eV on Ni)", "starting_structure": "a calculated one from the Alexandria database"}, "ground_state": {"method": "r²SCAN+U+rVV10", "program": "our DFT code", "energy_above_hull_meV_per_atom": 63, "magnetic_order": "ferromagnetic", "kind_of_order_is_decided_in_this_method": false}, "notes_on_the_results": {"notes": ["By Löwdin's projections, Br's p orbital along the axis of Vzz holds 1.59 electrons, and the two across it 1.88 each on average. These counts move charge from anions to cations, so they compare only between sites with like neighbours, and to about 0.03 electron. In our tests such counts followed large changes of a gradient, but not always those of about 10%.", "Where the asymmetry is near 1, Vzz's sign and axis say little.", "The remaining notes are on the crystal's structure and ground state.", "The magnetic order is undecided, since the lowest states are too close to rank with confidence."]}, "run_times": {"this_property": ["Our DFT code, r²SCAN+U+rVV10 single point with electric field gradients (9 atoms, 150 k-points, spin-polarised): 2.1 min on 4 vCPUs (Intel Xeon).", "Our DFT code, r²SCAN+U+rVV10 single point (9 atoms, 150 k-points, spin-polarised): 2.0 min on 4 vCPUs (Intel Xeon).", "Together these used 16 vCPU-minutes."]}}